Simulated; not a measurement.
{"formula": "Sc12In3Al", "space_group": "P4/mmm", "property": "plasma frequency and Fermi velocity", "method": {"name": "r²SCAN", "program": "The DFT code and BoltzTraP2 26.3.1", "known_error": "In our tests on 28 metals, its plasma frequencies missed the measured ones by 13% in the median and were mostly too high, most of all in the magnets Fe and FeSn, at 1.7 and 2.6 times the measured."}, "notes": ["BoltzTraP2 interpolated the bands from 960 irreducible k-points. The sums over the Fermi surface are at 300 K, without spin–orbit coupling. The plasma frequency is Drude's, unscreened. All electrons are taken to have one mean free path λ, which isn't calculated. Correlations that make electrons heavier are left out.", "These are the figures of the magnetic order that is given, and can change much with that order.", "The remaining notes are on the crystal's structure and ground state.", "r²SCAN can give a metal moments that are too large, or that the real one lacks, and can choose the wrong order."], "values": {"plasma_frequency_eV": 2.52, "rms_fermi_velocity_1e5_m_per_s": 3.02, "resistivity_times_mean_free_path_1e-16_ohm_m2": 25.4, "lowest_plasma_frequency_eV": 2.36, "highest_plasma_frequency_eV": 2.6, "resistivity_times_mean_free_path_along_best_axis_1e-16_ohm_m2": 23.8, "resistivity_times_mean_free_path_along_worst_axis_1e-16_ohm_m2": 29.4, "spin_polarisation_of_current_percent": 29}, "structure": {"cell": {"a": 4.505, "c": 18.014}, "sites": [["Sc", "1a", 0, 0, 0], ["Sc", "1b", 0, 0, 0.5], ["Sc", "2g", 0, 0, 0.2516], ["Sc", "4i", 0, 0.5, 0.126], ["Sc", "4i", 0, 0.5, 0.3785], ["In", "1c", 0.5, 0.5, 0], ["In", "2h", 0.5, 0.5, 0.2518], ["Al", "1d", 0.5, 0.5, 0.5]], "relaxed_in": "r²SCAN", "starting_structure": "a calculated one from the Alexandria database"}, "ground_state": {"method": "r²SCAN", "program": "dft", "energy_above_hull_meV_per_atom": 23, "magnetic_order": "ferromagnetic"}, "notes_on_the_results": {"notes": ["The plasma frequency is 2.60 eV in the ab plane and 2.36 along c, with a root mean square of 2.52.", "The resistivity times λ is 23.8 × 10⁻¹⁶ Ω m² in the ab plane and 29.4 along c, with a harmonic mean of 25.4.", "The mean plasma frequency is 2.03 eV for the majority spin and 1.50 eV for the minority spin, which add in squares. In these sums the two spins have 0.51 and 0.10 states per eV and atom, with root-mean-square velocities of 2.65 and 4.46 × 10⁵ m/s. With one relaxation time, the current's spin polarisation is 29%, in favour of the majority spin."]}, "run_times": {"this_property": ["r²SCAN single point with band energies, 10 runs (16 atoms, 576 k-points, spin-polarised): from 36 s (bands at 77 k-points) to 99 s (bands at 320 k-points) on 16 vCPUs (AMD EPYC), summing to 13 min.", "BoltzTraP2, band interpolation and Boltzmann transport, 5 runs (16 atoms, 28 bands): from 5 s (33 irreducible k-points) to 13 s (960 irreducible k-points) on 4 vCPUs (AMD EPYC), summing to 36 s.", "Together these used 3.5 vCPU-hours."]}}